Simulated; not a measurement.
{"material": "amorphous La₀.₆Ba₀.₄O₁.₃ on Ge", "family": "amorphous insulators on silicon, germanium and other cubic channels", "design": {"channel": "Ge", "host": "La", "guest": "Ba", "share": 0.4, "nitrogen": 0}, "what": "band alignment of amorphous La₀.₆Ba₀.₄O₁.₃ and Ge(001), as the mean of 9 stacks", "method": "A stack is periodic, with two abrupt interfaces on Ge(001), and has no native oxide, interlayer or hydrogen. No fixed charge is added. The insulator has just enough extra anions to take the electrons of the faces' cut bonds. The insulator was melted and quenched between the faces by the learned potential PET-MAD, with every mass set to 25 u, under restraints that keep the channel whole, its back bonds free of anions, the anions apart and the film unpolarised. Then r²SCAN relaxed it for up to about eight steps at one k-point, with the channel's inner planes held, and lined up the two sides by the potentials at their atoms. The insulator's edges are medians over 5 cells of the glass alone, which PET-MAD quenched and r²SCAN relaxed. They are from PBE0 with 1/ε∞ of exact exchange, in one snapshot of PET-MAD's zero-point and 300 K vibrations. The channel's edges are HSE06's at r²SCAN's lattice, with the valence edge raised as spin–orbit coupling raises r²SCAN's. The code is our DFT code, but for the channel's lattice and spin–orbit shift and the glass's ε∞, which are VASP's. VASP is version 6.6.1, in our patched build r9 for the channel, and its unpatched build for the permittivity. Stacks and cells of the glass are tested by their structures, with limits of our own, and those that fail are left out of the means. A stack fails if no chain of bonds leads through its insulator, if it holds a molecule of N₂, or if it partly crystallised. A cell of the glass fails for either of the last two reasons, and also counts as partly crystallised if neighbouring cations' bond-order vectors q₆ overlap by over 0.5 on average. One with a bond between two anions is also run in r²SCAN on 2×2×2 k-points, and fails unless it has a gap of at least 0.5 eV there. Any that fail several tests are counted under only one. The method's own check against measurements was made without these tests. In 1 of the 5 cells of the glass that count, the relaxation stopped with a force of over 0.1 eV/Å left. The largest is 0.12 eV/Å. In 6 of the 9 stacks that count, the potential bends inside the channel as if that had lost electrons to the film. The optical permittivity is from r²SCAN in VASP.", "check_against_measurements": {"summary": "This method failed its check, against internal photoemission from one group on 12 channels and photoemission from seven groups on silicon. Between channels, a change in the insulator's conduction edge over the channel's valence edge was 0.68 eV off (root mean square), where 0.5 was allowed and predicting no change gives 0.70. A change of insulator was 0.69 eV off for electrons, against 0.64, and 0.87 for holes, against 0.92. Without silica, both were about twice as far off as predicting no change. Against internal photoemission, the conduction edges of insulators other than silica lay 0.5 eV too low on silicon, on average, and 0.5 eV too high on germanium. Barriers for holes were 0.7 eV too high on average, and Al₂O₃'s and HfO₂'s on silicon 0.9 to 2.3 eV too high. Nine of the alloy channels weren't compared, SiGe among them. The channel's gap, which the barrier for electrons subtracts, is unchecked, as are the density, the permittivity and the bonds.", "properties": {}}, "caveats": ["The potential feels no long-range field, and it sets where the ions near the interface end up, and so the interface's dipole. Melting eight pairs again in r²SCAN moved their mean barriers by up to 0.7 eV, and the standard errors leave that out.", "A stack has a gap if r²SCAN gives it over 0.3 eV at its one k-point. The others are averaged in, and the mean is unsound if they are the majority.", "By our own rule, a cell is partly crystallised if its cations' strongest Bragg peak is over half a perfect crystal's. Glassy ones have 0.15 to 0.4 of it, and some lie between.", "The hybrid's gaps of these glasses can miss those of real films by about 2 eV either way. Silica's is 9.9 eV against a measured 8.9 (Afanas'ev and Stesmans, 2000)."], "percent_of_stacks_with_a_gap": 44.444, "channel_gap_ev": 0.618, "values": {"electron_barrier_ev": null, "hole_barrier_ev": null, "insulator_gap_ev": 4.589, "density_g_cm3": 5.429, "optical_permittivity": 3.772}, "standard_errors_of_sampling": {"electron_barrier_ev": null, "hole_barrier_ev": null, "insulator_gap_ev": 0.081, "density_g_cm3": 0.052, "optical_permittivity": 0.034}, "standard_deviation_between_stacks_ev": null, "with_the_glass_edges_from": {"r2scan": {"electron_barrier_ev": null, "hole_barrier_ev": null}, "hse06": {"electron_barrier_ev": null, "hole_barrier_ev": null}, "dielectric_dependent_pbe0_at_rest": {"electron_barrier_ev": null, "hole_barrier_ev": null}}, "tests_of_the_structures": {"stacks": {"calculated": 10, "passed": 9, "partly_crystallised": 1}, "cells_of_the_glass": {"calculated": 6, "passed": 5, "partly_crystallised": 1}}, "definitions": "The barrier for holes is the channel's valence edge less the insulator's, and that for electrons is the insulator's conduction edge less the channel's. By our own rule, the glass's valence edge passes over one filled level for every 20 anions, which in oxides usually puts it 0.2 to 0.7 eV under the highest, and with nitrogen can put it further. Its conduction edge passes over up to as many empty levels that are spread over fewer than ten atoms.", "notes_on_the_results": {"why_null": "Most of this design's stacks have no gap, so charge can cross their interfaces and pin the line-up. The mean barriers are left null, as are those of each stack with no gap. Values of electron_barrier_ev, hole_barrier_ev and standard_deviation_between_stacks_ev that aren't known to be sound are left out."}, "run_times": ["r²SCAN and HSE06 on the channel's crystal in our DFT code (8 atoms): 44 s on 16 vCPUs (Intel Xeon).", "melt, quench and vibrations of the glass with PET-MAD, 6 runs (92 atoms): 1,150 to 1,596 s each on 4 vCPUs (AMD EPYC).", "r²SCAN relaxation of the glass in our DFT code, 6 runs (92 atoms): 134 to 683 s each on 16 vCPUs (AMD EPYC, Intel Xeon).", "levels of the glass in our DFT code, once with HSE06 and twice with dielectric-dependent PBE0, 6 runs (92 atoms): 277 to 799 s each on 16 vCPUs (AMD EPYC, Intel Xeon).", "melt and quench of the insulator on the channel with PET-MAD, 10 runs (212 atoms): 581 to 972 s each on 16 vCPUs (AMD EPYC, Intel Xeon).", "r²SCAN relaxation of the stack in our DFT code, 10 runs (212 atoms): 430 to 1,170 s each on 16 vCPUs (AMD EPYC, Intel Xeon)."]}